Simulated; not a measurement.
{"formula": "C9H13NO6", "space_group": "P2_1", "property": "refractive index and optical absorption", "method": {"name": "r²SCAN+rVV10 by independent particles, moved to HSE06's gap, without excitons, local fields, phonons or spin–orbit coupling", "program": "dft", "known_error": "In our tests on three crystals of molecules or rare-gas atoms the refractive index was 6 to 9% too high, partly because their relaxed cells are denser than the measured ones."}, "notes": ["The onsets rest on HSE06's gap, which is too narrow in such crystals, and leave out excitons, which lower a real edge and so take back much of that error, or reverse it. In our two tests, that gap lay 0.3 and 0.4 eV above the measured edge of absorption.", "Coordinates of k are in the reciprocal axes of the conventional cell.", "The remaining notes are on the crystal's structure and ground state.", "In a crystal of molecules, the gap in r²SCAN+rVV10 was typically 35 to 45% narrower than by G₀W₀ in our tests."], "values": {"refractive_index_at_long_wavelengths": 1.56, "electronic_permittivity": 2.45, "refractive_index_at_589_nm": 1.58, "refractive_index_at_589_nm_by_polarisation": {"along b": 1.56, "at 8° from c": 1.57, "nearly perpendicular to the bc plane": 1.6}, "birefringence_at_long_wavelengths": 0.032, "birefringence_at_589_nm": 0.034, "abbe_number": 72, "onset_of_direct_absorption_at_1_per_μm_eV": 7.05, "onset_above_band_gap_eV": 0.02, "onset_of_direct_absorption_at_10_per_μm_eV": 7.4, "direct_absorption_at_589_nm_per_μm": 0, "efficiency_of_an_ideal_solar_cell_0.5_μm_thick_by_direct_absorption_percent": 0.0}, "structure": {"cell": {"a": 6.656, "b": 11.139, "c": 6.777, "beta": 95.75}, "sites": [["C", "2a", 0.0127, 0, 0.1349], ["C", "2a", 0.0182, 0.6147, 0.741], ["C", "2a", 0.0281, 0.7229, 0.8759], ["C", "2a", 0.1741, 0.5639, 0.4469], ["C", "2a", 0.3014, 0.4863, 0.7498], ["C", "2a", 0.2954, 0.9134, 0.5695], ["C", "2a", 0.3893, 0.2858, 0.5902], ["C", "2a", 0.3976, 0.421, 0.5811], ["C", "2a", 0.444, 0.5174, 0.9296], ["H", "2a", 0.0157, 0.5179, 0.0239], ["H", "2a", 0.1068, 0.127, 0.374], ["H", "2a", 0.1495, 0.307, 0.9674], ["H", "2a", 0.1609, 0.9606, 0.1686], ["H", "2a", 0.1955, 0.9823, 0.6181], ["H", "2a", 0.237, 0.2559, 0.6101], ["H", "2a", 0.2077, 0.838, 0.5029], ["H", "2a", 0.3922, 0.8822, 0.6981], ["H", "2a", 0.3598, 0.5544, 0.0456], ["H", "2a", 0.4362, 0.2465, 0.4548], ["H", "2a", 0.4923, 0.2551, 0.716], ["H", "2a", 0.4461, 0.0838, 0.1079], ["H", "2a", 0.5231, 0.4366, 0.9854], ["O", "2a", 0.0728, 0.6219, 0.3234], ["O", "2a", 0.133, 0.4162, 0.8032], ["O", "2a", 0.1554, 0.2425, 0.0696], ["O", "2a", 0.1785, 0.7794, 0.931], ["O", "2a", 0.2734, 0.4632, 0.4037], ["O", "2a", 0.4108, 0.9684, 0.4255], ["N", "2a", 0.2024, 0.5887, 0.6488]], "relaxed_in": "r²SCAN+rVV10", "starting_structure": "a measured one from the Crystallography Open Database"}, "ground_state": {"method": "r²SCAN+rVV10", "program": "dft", "energy_above_hull_meV_per_atom": 215, "magnetic_order": "none"}, "notes_on_the_results": {"notes": ["Every transition is moved up by 1.34 eV, which makes the least direct gap 7.05 eV, as in HSE06. That is also its band gap, to within 0.02 eV.", "The transition across r²SCAN+rVV10's least direct gap, at a point near k = (0.13, 0, 0.47), is weak: its Kane energy 2|p|²/m is 0.03 eV, as a mean over polarisations. That is summed over the 2 transitions within about 0.03 eV of the lowest. The first transition at that point whose mean Kane energy is 1 eV or more lies 1.42 eV higher.", "Some polarisation reaches 1 per μm at 7.05 eV, and at 7.37 eV all of them do, a spread of 0.32 eV. The first polarisation lies along b and the last at 5° from a, 90° apart. In between, the strongest absorption falls back to 0.89 per μm, at 7.24 eV.", "Up to 14 eV, the mean ε₂, smoothed by 0.1 eV, has peaks of 1.3 at 8.1 eV, 2.2 at 8.5 eV, 1.1 at 9.4 eV and 1.2 at 10.0 eV.", "The remaining notes are on the crystal's structure and ground state.", "Its volume ends 7% smaller than in the measured structure from which it began. The calculation leaves out thermal and zero-point expansion."]}, "run_times": {"this_property": ["HSE06 single point with band energies (58 atoms, 12 k-points, bands at 8 k-points): 80 s on 16 vCPUs (Intel Xeon).", "r²SCAN+rVV10 single point with independent-particle optics (58 atoms, 36 k-points, 18-point k-mesh for the optics, 227 bands, k·p interpolation between the k-points): 77 s on 16 vCPUs (Intel Xeon).", "r²SCAN+rVV10 single point with independent-particle optics (58 atoms, 36 k-points, 1 k-point for the optics, 96 empty bands): 50 s on 16 vCPUs (Intel Xeon).", "Together these used 55 vCPU-minutes."]}}